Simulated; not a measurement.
{"formula": "C17H17N3OS", "space_group": "P-1", "property": "refractive index and optical absorption", "method": {"name": "r²SCAN+rVV10 by independent particles, moved to HSE06's gap, without excitons, local fields, phonons or spin–orbit coupling", "program": "dft", "known_error": "In our tests on three crystals of molecules or rare-gas atoms the refractive index was 6 to 9% too high, partly because their relaxed cells are denser than the measured ones."}, "notes": ["Local fields, which are strong in a molecule or a molecular ion, would lower the index most along its bonds, and can halve the birefringence, though they hardly changed a carbonate's.", "The onsets rest on HSE06's gap, which is too narrow in such crystals, and leave out excitons, which lower a real edge and so take back much of that error, or reverse it. In our two tests, that gap lay 0.3 and 0.4 eV above the measured edge of absorption.", "Coordinates of k are in the reciprocal axes of the conventional cell.", "The remaining notes are on the crystal's structure and ground state.", "In a crystal of molecules, the gap in r²SCAN+rVV10 was typically 35 to 45% narrower than by G₀W₀ in our tests."], "values": {"refractive_index_at_long_wavelengths": 1.9, "electronic_permittivity": 3.66, "refractive_index_at_589_nm": 2.03, "refractive_index_at_589_nm_by_polarisation": {"at 45° from b": 1.66, "at 39° from a": 1.98, "at 52° from c": 2.45}, "birefringence_at_long_wavelengths": 0.539, "birefringence_at_589_nm": 0.793, "abbe_number": 6.3, "onset_of_direct_absorption_at_1_per_μm_eV": 3.0, "onset_above_band_gap_eV": 0.04, "onset_of_direct_absorption_at_10_per_μm_eV": 3.07, "direct_absorption_at_589_nm_per_μm": 0, "efficiency_of_an_ideal_solar_cell_0.5_μm_thick_by_direct_absorption_percent": 3.1}, "structure": {"cell": {"a": 6.882, "b": 8.428, "c": 13.397, "alpha": 104.53, "beta": 95.65, "gamma": 102.15}, "sites": [["C", "2i", -0.0039, 0.3684, 0.0879], ["C", "2i", 0.0293, 0.8011, 0.9152], ["C", "2i", 0.0982, 0.1536, 0.154], ["C", "2i", 0.1451, 0.4924, 0.1603], ["C", "2i", 0.1736, 0.3355, 0.4821], ["C", "2i", 0.1937, 0.1215, 0.713], ["C", "2i", 0.2229, 0.2125, 0.8194], ["C", "2i", 0.2468, 0.2759, 0.2276], ["C", "2i", 0.268, 0.4455, 0.2312], ["C", "2i", 0.2933, 0.5386, 0.7071], ["C", "2i", 0.3379, 0.6932, 0.3851], ["C", "2i", 0.3365, 0.0309, 0.6896], ["C", "2i", 0.3499, 0.9276, 0.5891], ["C", "2i", 0.3682, 0.3508, 0.5457], ["C", "2i", 0.3863, 0.192, 0.8779], ["C", "2i", 0.4632, 0.2716, 0.9912], ["C", "2i", 0.4865, 0.7394, 0.4776], ["H", "2i", 0.1004, 0.5953, 0.9668], ["H", "2i", 0.0711, 0.1217, 0.6557], ["H", "2i", 0.0797, 0.0222, 0.1524], ["H", "2i", 0.0494, 0.3083, 0.5251], ["H", "2i", 0.1462, 0.8977, 0.9715], ["H", "2i", 0.1263, 0.2907, 0.853], ["H", "2i", 0.1675, 0.6249, 0.1642], ["H", "2i", 0.151, 0.2335, 0.4106], ["H", "2i", 0.1685, 0.4527, 0.4618], ["H", "2i", 0.298, 0.6632, 0.6959], ["H", "2i", 0.1393, 0.4607, 0.6872], ["H", "2i", 0.2373, 0.925, 0.5249], ["H", "2i", 0.3422, 0.2402, 0.2832], ["H", "2i", 0.3444, 0.3144, 0.0303], ["H", "2i", 0.3481, 0.5531, 0.7886], ["H", "2i", 0.4111, 0.6178, -0.0035], ["H", "2i", 0.5158, 0.185, 0.0297], ["O", "2i", 0.177, 0.7321, 0.3681], ["N", "2i", 0.4053, 0.5751, 0.3099], ["N", "2i", 0.4223, 0.4554, 0.6434], ["N", "2i", 0.4859, 0.8426, 0.5749], ["S", "2i", 0.4941, 0.9413, 0.1989]], "relaxed_in": "r²SCAN+rVV10", "starting_structure": "a measured one from the Crystallography Open Database"}, "ground_state": {"method": "r²SCAN+rVV10", "program": "dft", "energy_above_hull_meV_per_atom": 219, "magnetic_order": "none"}, "notes_on_the_results": {"notes": ["Every transition is moved up by 0.69 eV, which makes the least direct gap 3.00 eV, as in HSE06. The band gap in HSE06 is 2.97 eV, and without phonons nothing is absorbed between the two.", "The transition across r²SCAN+rVV10's least direct gap, at a point near k = (−0.44, 0.18, 0.17), is weak: its Kane energy 2|p|²/m is 0.18 eV, as a mean over polarisations. The first transition at that point whose mean Kane energy is 1 eV or more lies 0.12 eV higher. But absorption is strong just above that gap, so the transition across the least direct gap doesn't describe the edge.", "Some polarisation reaches 1 per μm at 3.00 eV, but from 3.38 to 3.78 eV none does, and only at 3.92 eV do they all. The first polarisation lies at 32° from c and the last at 46° from b, 73° apart. In between, the strongest absorption falls back to 0.00 per μm, at 3.50 eV.", "Up to 10 eV, the mean ε₂, smoothed by 0.1 eV, has 6 peaks, of which the lowest in energy and the most prominent are 8.5 at 3.2 eV, 1.4 at 4.0 eV, 4.9 at 4.8 eV and 3.0 at 6.1 eV.", "The mean indices, the absorption, its onsets and the efficiency are from n and k averaged over the three principal polarisations, whose permittivities are the eigenvalues of the complex tensor. The electronic permittivity is the mean of those eigenvalues in the static limit, and so needn't be the mean index squared.", "Sunlight (AM1.5G) offers 2.0 mA/cm² above the band gap of 2.97 eV, of which a film 500 nm thick on a mirror, with no reflection at its front, absorbs 1.3. With only the radiative loss of a perfect absorber with that gap, a film's efficiency would be 3.1%.", "At photon energies where a polarisation has a negative ε₁ and an ε₂ under 0.05, it reflects light and hardly absorbs it, so its k counts as zero in the absorption, the onsets and the efficiency. That holds for a uniform film, and for these smeared lines, which have no far tails. Lines with tails could absorb much of that light, and so could a film of very fine grains, unless all three ε₁ are negative. Counting that k would raise the efficiency from 3.1 to 4.1%.", "The remaining notes are on the crystal's structure and ground state.", "Its volume ends 9% smaller than in the measured structure from which it began. The calculation leaves out thermal and zero-point expansion."]}, "run_times": {"this_property": ["HSE06 single point with band energies (78 atoms, 12 k-points, bands at 7 k-points): 48 s on 32 vCPUs (Intel Xeon).", "r²SCAN+rVV10 single point with independent-particle optics (78 atoms, 24 k-points, 12-point k-mesh for the optics, 293 bands, k·p interpolation between the k-points): 73 s on 16 vCPUs (Intel Xeon).", "r²SCAN+rVV10 single point with independent-particle optics (78 atoms, 24 k-points, 1 k-point for the optics, 99 empty bands): 47 s on 16 vCPUs (Intel Xeon).", "Together these used 58 vCPU-minutes."]}}